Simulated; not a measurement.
{"property": "adsorption energy", "adsorbate": "AlEt3", "adsorbate_name": "triethylaluminium", "adsorbate_formula": "C6H15Al", "surface": "a free monolayer of WSe₂", "series": ["Adsorption of compounds of Al on a free monolayer of WSe₂, changing the ligands", "Adsorption of AlEt3 on layered materials, changing the material"], "definition": "The energy of the slab with one adsorbate, less those of the relaxed clean slab and the free adsorbate, so that a negative one means binding. It has no zero-point, thermal or spin–orbit term.", "method": "Plane-wave PAW DFT, with a dipole correction and Gaussian smearing of 0.01 eV, extrapolated to none. r²SCAN+rVV10 relaxed the slabs at a cutoff of 570 eV with a shifted 2×2 mesh. rev-vdW-DF2, RPBE-D3, HSE06-D3 and ωB97M-V are self-consistent single points on those structures, at 510 eV (570 for ωB97M-V). D3 is the dftd3 library's, with zero damping for RPBE and Becke–Johnson damping for HSE06. The free adsorbate is in a box, at Γ, relaxed from a conformer that the learned potential OrbMol chose. The DFT code's cutoffs are the middle of a smooth edge, and its single points have its search for lower electronic states. The slab's runs have no spin, and that with the adsorbate was tested for a magnetic state.", "slab": "The sheet has the bulk crystal's lattice, and one atom is held so that it can't drift. Its cell has 32 Se and 16 W, and one adsorbate on one side, which is 0.66 per nm².", "search": "The learned potential PET-MAD with D3 and another learned potential proposed poses from 240 starts and 48 further moves. DFT took a few steps in 10 trials, and went on to relax 4. The search was for the whole molecule, and didn't look for its reactions, whose products may lie much lower. Starts were put in contact, so a barrier may lie between the gas and a structure here.", "known_errors": "Against 9 measured energies of hydrocarbons, N₂ and CO on graphite or graphene, r²SCAN+rVV10 passed our check. It missed them by 0.01 eV on average (3% of their mean), and changes between like cases by 0.02 eV (7%). The other methods' errors in the energies were 6% in rev-vdW-DF2 and 6% in RPBE-D3. None of those adsorbates had Al, so this case counts as unchecked. In 76 adsorptions of molecules on silicon and, less often, its oxide and nitride, mostly weak ones, the mean differences from our values corrected to CCSD(T) were 8% (0.05 eV) for r²SCAN+rVV10, 10% for rev-vdW-DF2, 12% for ωB97M-V, 15% for RPBE-D3 and 17% for HSE06-D3. In 70 random cases, two searches that were at least as thorough as this one differed by over 0.05 eV in five (by up to 1.2 eV, or about 50%), and in a sixth only one of them found a minimum with the molecule whole. So a lower structure is missed in a few per cent or more. In 25 cases, 1.3 to 2 times the area moved the energy by 0.02 eV on average (1%), and 0.19 at most. In 27 cases on nine crystalline faces, a slab half as thick again moved it by 0.01 eV on average (1%) and 0.08 at most, but on rutile TiO₂(110) the thickness moved it by up to 0.3 eV (12%).", "notes": ["The energies count from a single molecule, but its vapour can be largely dimers or larger clusters, from which it would bind less strongly."], "adsorption_energy_eV": {"r²SCAN+rVV10": -0.75, "rev-vdW-DF2": -0.7, "RPBE-D3": -0.89, "HSE06-D3": -1.15, "ωB97M-V": -0.9}, "agreement": "The 5 functionals agree on the sign. They span 0.45 eV, or 60% of r²SCAN+rVV10's value.", "log10_of_the_desorption_rate_per_s": {"about": "Only an estimate, which takes the binding energy for the barrier. Its prefactor of 1e16 per second is assumed, and could be off by two or three powers of ten. Each 0.1 eV of error in the energy is about another, and r²SCAN+rVV10 mostly binds too strongly, so the true rate is probably higher, and may lie outside the range. A reaction may come first.", "150 °C": {"r²SCAN+rVV10": 7, "range_over_the_functionals": [2, 8]}, "300 °C": {"r²SCAN+rVV10": 9, "range_over_the_functionals": [6, 10]}}, "in_r²SCAN+rVV10": {"geometry": {"about": "A bond here is a distance within 0.4 Å of the sum of two covalent radii, or 0.3 Å with H, and a partial one within about 0.7 Å.", "binding": "Its Al is near enough to the surface's Se for a long or partial bond.", "bonds_to_the_surface": {"adsorbate Al (which had bonds to 3 C) to surface Se (which had bonds to 3 W)": {"ang": [3.1], "bond_index_ICOBI": [0.2]}}, "height_of_its_lowest_Al_over_the_outermost_Se_ang": 3.11, "angles_free_and_adsorbed_deg": {"at its bonded Al": [[119.9, 120.0, 120.1], [119.0, 119.0, 119.0]]}, "largest_move_in_the_slab_but_for_H_ang": {"Se": 0.02}, "shortest_distance_to_its_periodic_images_ang": 6.76}, "parts_of_the_energy_eV": {"straining_the_slab": 0.0, "straining_the_adsorbate": 0.06, "joining_the_two_in_those_shapes": -0.81}, "rVV10's_term_within_the_whole_eV": -0.52, "bader_charges_e": {"net_on_the_adsorbate's_atoms": -0.03, "at_its_closest_bonds_before_and_after": {"adsorbate Al (which had bonds to 3 C)": [2.32, 2.31], "surface Se (which had bonds to 3 W)": [-0.59, -0.67]}}, "dipole_of_the_free_adsorbate_debye": 0.01, "shift_of_the_vacuum_level_on_adsorption_eV": 0.12, "other_relaxed_structures": [{"binding": "No atom of it is within bonding distance of the surface, and it has no ordinary hydrogen bond.", "energy_from_the_same_zero_eV": -0.71}], "structure": {"about": "In Å, from the slab's nearest atom, with z along the outward normal.", "cell_ang": [[13.2, 0.0, 0.0], [-6.6, 11.431, 0.0], [0.0, 0.0, 24.0]], "adsorbate": ["Al -1.66 -2.86 3.12", "C 0.51 -4.89 3.43", "C -1.01 -4.71 3.32", "H 0.82 -5.94 3.51", "H 1.03 -4.47 2.56", "H 0.91 -4.37 4.31", "H -1.49 -5.11 4.23", "H -1.41 -5.35 2.52", "C -0.99 0.02 3.43", "C -0.38 -1.38 3.32", "H -1.63 0.11 4.31", "H -0.23 0.81 3.51", "H -1.61 0.27 2.56", "H 0.37 -1.41 2.52", "H 0.21 -1.60 4.23", "C -4.49 -3.73 3.43", "C -3.58 -2.50 3.32", "H -4.39 -4.39 2.57", "H -4.24 -4.33 4.31", "H -5.55 -3.47 3.51", "H -3.68 -1.89 4.23", "H -3.93 -1.83 2.52"], "nearest_atoms_of_the_slab": ["Se 0.00 0.00 0.00", "Se -4.97 -2.87 0.00", "Se 0.00 -5.74 0.00", "Se 1.65 -2.87 0.01", "Se -3.31 -0.01 0.01", "Se -3.31 -5.73 0.01", "Se -1.66 -2.87 0.02", "Se -1.66 2.85 0.01", "Se 3.29 -5.73 0.01", "Se -6.61 -5.73 0.01"]}}, "orbital_levels_from_the_vacuum_eV": {"about": "A thin slab's edges differ from a thick crystal's, and may be those of either face. An empty level within 1.2 eV of the vacuum is left out.", "r²SCAN+rVV10": {"clean_slab_over_the_whole_zone": {"highest_filled": -5.35, "lowest_empty": -3.65}, "free_adsorbate": {"highest_filled": -5.91}, "clean_slab_on_the_mesh": {"highest_filled": -5.4, "lowest_empty": -3.58}, "with_the_adsorbate_on_the_mesh": {"highest_filled": -5.52, "lowest_empty": -3.69, "shares_of_those_on_the_adsorbate": [0.01, 0.0]}}, "HSE06": {"clean_slab_over_the_whole_zone": {"highest_filled": -5.48, "lowest_empty": -3.44}, "free_adsorbate": {"highest_filled": -6.54}, "clean_slab_on_the_mesh": {"highest_filled": -5.54, "lowest_empty": -3.36}, "with_the_adsorbate_on_the_mesh": {"highest_filled": -5.68, "lowest_empty": -3.5, "shares_of_those_on_the_adsorbate": [0.0, 0.0]}}}, "runs_below": "They are those on the slab with its adsorbate, and any that ran out of memory. The references' had like inputs, and are left out with their warnings. The first steps were stopped after six on purpose, which the DFT code can call a failure.", "run_times": ["relaxations with a learned potential, and not DFT (70 atoms): 38 s on one shared H100.", "search for poses with the learned potential PET-MAD-S 1.6.0 and D3 (70 atoms): 1,209 s on 16 vCPUs (AMD EPYC).", "r²SCAN+rVV10 first steps from several poses in the DFT code, 3 runs (70 atoms): 543 to 988 s each on 8 vCPUs (AMD EPYC).", "r²SCAN+rVV10 relaxation, 4 runs (70 atoms): 60 to 390 s each on 8 vCPUs (AMD EPYC).", "r²SCAN+rVV10 single point, 2 runs (70 atoms): 788 to 907 s each on 16 vCPUs (AMD EPYC).", "rev-vdW-DF2 and RPBE single points (70 atoms): 132 s on 8 vCPUs (Intel Xeon).", "run in the DFT code that needed more memory, 2 runs: 364 to 908 s each on 8 vCPUs (AMD EPYC).", "HSE06 single point (70 atoms): 561 s on 16 vCPUs (AMD EPYC).", "ωB97M-V single point (70 atoms): 5,086 s on 16 vCPUs (Intel Xeon)."]}